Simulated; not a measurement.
{"formula": "CsEr5S8", "space_group": "C2/m", "property": "relaxed structure and formation energy", "method": {"name": "r²SCAN+rVV10", "program": "our DFT code"}, "notes": ["A learned potential took the relaxation's first steps, and DFT finished it. No distortion of lower symmetry was looked for, except any that an order of spins or orbitals brings, so the crystal may be unstable against one.", "The hull is built from a list of measured and predicted phases of these elements, in the same method. Most of those were relaxed by a learned potential and then loosely by DFT, which in a few left the potential's cell as it was.", "A label such as Er1 counts that element's sites, in the structure's order.", "Our list of phases has no other structure of this formula, so none was compared.", "Er is calculated as trivalent, with its 4f electrons held in the core, so their moment and levels are left out. Its PAW file is pslibrary's, regenerated with an added f projector that was set by agreement with VASP.", "Holding 4f in the core leaves false steps in formation energy from one lanthanide to the next. The energy above the hull mostly cancels these steps. A frozen 4f shell overstates the lanthanides' contraction. In our r²SCAN tests against measured cells, insulators' volumes were typically 2% too large with Pr or Nd and 1 to 2% too small with Dy to Tm, against 0.5% too large with Y, La or Lu.", "The gap in r²SCAN+rVV10 is usually too narrow, but the 4f levels that are left out, above all Pr's and Tb's, can really lie inside a wide gap, and make the real one narrower still."], "values": {"formation_energy_eV_per_atom": -2.356, "energy_above_hull_meV_per_atom": 14, "band_gap_eV": 2.47, "gap_is_direct": false, "least_direct_gap_eV": 2.62, "density_g_per_cm3": 5.59, "volume_Å3_per_atom": 26.01, "magnetic_order_without_4f_moments": "none", "dimensions_of_bonding": 3, "is_polar": false, "nearest_neighbours_Å": {"Er–S": 2.62, "Cs–S": 3.63}, "neighbours": {"Cs": "10 S (4 at 3.63, 4 at 3.94 and 2 at 4.03 Å) and 2 Cs at 3.93 Å", "Er1 and Er3": "6 S at 2.63 to 2.84 Å [ErS₆ octahedron, angles 81 to 97°]", "Er2": "6 S at 2.62 to 2.85 Å [ErS₆ octahedron, angles 80 to 105°]", "S1": "4 Er (2 at 2.69 and 2 at 2.72 Å) and 1 Cs at 4.03 Å", "S2": "5 Er (1 at 2.68, 2 at 2.84 and 2 at 2.85 Å)", "S3 and S4": "3 Er at 2.62 to 2.71 Å and 2 Cs at 3.63 to 3.94 Å"}, "shortest_distances_of_other_pairs_Å": {"Er–Er": 3.62}, "lowest_mixture_of_other_formulas": [{"formula": "CsEr3S5", "space_group": "Pnma", "share_of_atoms": 0.643, "formation_energy_eV_per_atom": -2.341, "structure_is_by_analogy": true}, {"formula": "Er2S3", "space_group": "Pnma", "share_of_atoms": 0.357, "formation_energy_eV_per_atom": -2.423, "structure_is_from": "the Materials Project"}], "energy_above_that_mixture_meV_per_atom": 14}, "structure": {"cell": {"a": 20.03, "b": 3.928, "c": 9.529, "beta": 103.7}, "sites": [["Cs", "2a", 0, 0, 0], ["Er", "2d", 0, 0.5, 0.5], ["Er", "4i", 0.1566, 0, 0.4507], ["Er", "4i", 0.2017, 0, 0.8413], ["S", "4i", 0.078, 0, 0.6473], ["S", "4i", 0.2716, 0, 0.3535], ["S", "4i", 0.33, 0, 0.0032], ["S", "4i", 0.4171, 0, 0.6872]], "relaxed_in": "r²SCAN+rVV10", "before_relaxation": {"source": "a calculated one from the Alexandria database", "space_group": "C2/m", "cell": {"a": 20.252, "b": 3.966, "c": 9.756, "beta": 104.58}, "sites": [["Cs", "2a", 0, 0, 0], ["Er", "2d", 0, 0.5, 0.5], ["Er", "4i", 0.1566, 0, 0.4524], ["Er", "4i", 0.2034, 0, 0.8394], ["S", "4i", 0.0791, 0, 0.6437], ["S", "4i", 0.2703, 0, 0.3538], ["S", "4i", 0.3294, 0, 0.0112], ["S", "4i", 0.4177, 0, 0.6835]]}}, "notes_on_the_results": {"notes": ["Through its 6 S, Er1 shares edges with 6 Er, and corners with 4 Er (Er–S–Er 133°). Through its 6 S, Er2 shares a face with 1 Er, edges with 6 Er, and corners with 4 Er (Er–S–Er 122 to 140°). Through its 6 S, Er3 shares a face with 1 Er, edges with 4 Er, and corners with 6 Er (Er–S–Er 122 to 140°). That count leaves out Cs.", "The formation energy is relative to bcc Cs, hcp Er (taken without spin, though weak 5d moments would lower that metal by about 20 meV per atom in r²SCAN with 4f frozen) and orthorhombic S₈.", "The relaxed crystal is itself among the listed phases, one from Alexandria.", "No moments survive from a start with parallel spins.", "The band gap is indirect, from Γ to the zone-boundary point k = (1, 0, 0). The least direct gap lies at the zone-boundary point k = (1, 0, 0). Here k is in the reciprocal axes of the conventional cell."], "on_the_method": {"known_error": "On compounds with a large volume per atom in our tests, it missed measured formation enthalpies by 0.06 eV per atom and volumes by 1.7% on average. Its competing phases and elements may have used any of our builds. Put on one zero, their energies agreed within 0.13 meV per atom in nine of ten, but about one magnetic run in fifty ended in another state."}}, "run_times": {"relaxation_and_ground_state": ["The learned potential PET-OMat, first guess at the structure, which DFT may not use (14 atoms): 9 s on 4 vCPUs (AMD EPYC).", "Our DFT code, r²SCAN+rVV10 single point (14 atoms, 24 k-points, spin-polarised): 15 s on 4 vCPUs (Intel Xeon).", "Our DFT code, r²SCAN+rVV10 single point (14 atoms, 120 k-points): 13 s on 16 vCPUs (Intel Xeon).", "Our DFT code, r²SCAN+rVV10 relaxation (14 atoms, 24 k-points, 6 steps): 7 s on 16 vCPUs (Intel Xeon).", "Our DFT code, r²SCAN+rVV10 single point with band energies, 2 runs (14 atoms, 24 k-points): 9 s (bands at 21 k-points) and 11 s (bands at 76 k-points) on 16 vCPUs (Intel Xeon).", "Our DFT code, r²SCAN+rVV10 single point with band energies (14 atoms, 24 k-points, bands at 10 k-points): 19 s on 4 vCPUs (Intel Xeon).", "Together these used 14 vCPU-minutes."]}}